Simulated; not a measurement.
{"formula": "Ni9IrPt2", "space_group": "P4/mmm", "property": "magnetic moments under pressure", "method": {"name": "r²SCAN, from cells of slightly less and more volume with the shape and atoms relaxed, at 0 K", "program": "dft", "known_error": "In our tests of r²SCAN on three strongly magnetic metals, the net moment's fall with pressure was within 12% of the measured one in two of them, but three times too small in YFe₂, and in 29 crystals whose d ln m/d ln V was 1 or more, another meta-GGA found no magnetic order in half, and typically differed by a factor of two in the rest."}, "notes": ["The values leave out spin–orbit coupling.", "The remaining notes are on the crystal's structure and ground state.", "The magnetic orders were compared without spin–orbit coupling, which is strong on Ir, and can change which is lowest.", "r²SCAN can give a metal moments that are too large, or that the real one lacks, and can choose the wrong order."], "values": {"log_moment_slope_with_log_volume": 0.89, "hydrostatic_bulk_modulus_GPa": 230}, "structure": {"cell": {"a": 3.615, "c": 10.853}, "sites": [["Ni", "1a", 0, 0, 0], ["Ni", "2e", 0, 0.5, 0.5], ["Ni", "2g", 0, 0, 0.3299], ["Ni", "4i", 0, 0.5, 0.1637], ["Ir", "1c", 0.5, 0.5, 0], ["Pt", "2h", 0.5, 0.5, 0.334]], "relaxed_in": "r²SCAN", "starting_structure": "a calculated one from the Alexandria database"}, "ground_state": {"method": "r²SCAN", "program": "dft", "energy_above_hull_meV_per_atom": 12, "magnetic_order": "ferromagnetic"}, "notes_on_the_results": {"notes": ["With 2% less and more volume (steps of 0.02 in ln V), and the shape and atoms relaxed, in the same magnetic order, the pressure changes by +4.83 and −4.35 GPa, which is a bulk modulus of 230 GPa. Each 1% of volume changes a by 0.34% and c by 0.31%.", "The integral of the spin density's size, which is 0.91 μB per atom, changes by −1.73% when squeezed and by +1.83% when stretched, so d ln m/d ln V is 0.89. The net moment changes by −0.141 and +0.155 μB per formula unit."]}, "run_times": {"this_property": ["r²SCAN relaxation in a fixed cell, 5 runs (12 atoms, 588 k-points, spin-polarised): from 13 s (1 step) to 73 s (3 steps) on 16 vCPUs, summing to 4.1 min."]}}